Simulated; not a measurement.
{"formula": "Gd3BiO7", "space_group": "Cmcm", "property": "dielectric response", "method": {"name": "r²SCAN finite displacements for the vibrations and the Born charges, by forces and Berry phases, and HSE06 perturbation theory for the electronic permittivity, at 0 K, in its magnetic order and averaged over that order's domains", "program": "dft", "known_error": "In our tests of this method on magnetic insulators in which HSE06 gave a value, most of them with a U, the electronic permittivity was typically 5% from the measured one (12 crystals, whose mean errors reached 10%), and the static one typically 7% (15, many measured at room temperature, whose mean errors reached 21%)."}, "notes": ["The indices and the reflectance, at normal incidence, hold well below the gap and above the vibrations, and the polarisability is by Clausius and Mossotti's relation. A single permittivity is a mean over directions, and the single index and the reflectance follow from the mean electronic permittivity. The principal indices are listed lowest first, and the birefringence is their spread.", "Tensors have x along a and y in the plane of a and b, and a Born tensor is that of the atom at its site's listed position, with a row for each direction of the field. An element's sites are numbered in the structure's order.", "The listed frequencies are harmonic, at Γ and transverse, with each degenerate set given once. Stability away from Γ wasn't calculated.", "The values leave out spin–orbit coupling.", "The remaining notes are on the crystal's structure and ground state.", "The gap in r²SCAN is typically 20 to 30% too narrow, by our tests.", "r²SCAN can choose the wrong magnetic order, or give one to a crystal that really has none."], "caution": "Some of these results are doubtful; see the notes after them.", "values": {"static_permittivity": 22.6, "electronic_permittivity": 4.32, "ionic_permittivity": 18.3, "refractive_index": 2.08, "principal_refractive_indices": [2.055, 2.086, 2.095], "birefringence": 0.04, "reflectance_below_the_gap": 0.123, "electronic_polarisability_Å3_per_formula_unit": 19.8, "static_permittivity_tensor": [[26.7, 0, 0], [0, 18.7, 0], [0, 0, 22.5]], "electronic_permittivity_tensor": [[4.39, 0, 0], [0, 4.35, 0], [0, 0, 4.22]], "born_charges_e": [{"site": "Gd1", "mean": 4.03, "tensor": [[4.0, 0, 0], [0, 3.63, 0.07], [0, 0.01, 4.46]]}, {"site": "Gd2", "mean": 4.02, "tensor": [[3.84, 0.02, 0], [0.38, 4.36, 0], [0, 0, 3.84]]}, {"site": "Bi", "mean": 4.85, "tensor": [[4.89, 0, 0], [0, 4.7, -0.32], [0, -1.05, 4.96]]}, {"site": "O1", "mean": -2.78, "tensor": [[-2.99, 0, 0], [0, -2.81, 0], [0, 0, -2.55]]}, {"site": "O2", "mean": -2.32, "tensor": [[-1.73, 0, 0], [0, -2.14, 0], [0, 0, -3.1]]}, {"site": "O3", "mean": -2.68, "tensor": [[-2.95, 0, 0], [0, -2.5, 0], [0, 0, -2.6]]}, {"site": "O4", "mean": -2.28, "tensor": [[-2.23, 0.46, -0.09], [0.41, -2.4, 0.16], [-0.22, 0.27, -2.21]]}], "infrared_active_frequencies_cm-1": [63, 67, 84, 106, 114, 120, 124, 153, 155, 164, 184, 192, 195, 231, 248, 261, 270, 290, 297, 331, 345, 380, 406, 424, 453, 484, 523, 577, 607, 643], "permittivity_that_each_adds": [3.52, 1.36, 0.42, 0.01, 0.27, 0.04, 0.12, 0.41, 1.4, 0.41, 0.34, 0.57, 0.0, 3.41, 1.47, 0.88, 0.12, 1.2, 0.14, 0.47, 0.63, 0.35, 0.06, 0.12, 0.08, 0.12, 0.14, 0.15, 0.07, 0.05], "other_optical_frequencies_cm-1": [55, 84, 101, 119, 124, 127, 131, 162, 177, 185, 186, 246, 274, 282, 292, 304, 310, 312, 340, 342, 345, 363, 408, 431, 434, 454, 503, 555, 574, 576, 630, 643, 696], "highest_polar_longitudinal_frequency_cm-1": 673}, "structure": {"cell": {"a": 7.6, "b": 10.774, "c": 7.704}, "sites": [["Gd", "4a", 0, 0, 0], ["Gd", "8g", 0.2342, 0.2648, 0.25], ["Bi", "4b", 0, 0.5, 0], ["O", "4c", 0, 0.1366, 0.25], ["O", "4c", 0, 0.4202, 0.25], ["O", "4c", 0, 0.8698, 0.25], ["O", "16h", 0.2052, 0.3744, 0.5298]], "relaxed_in": "r²SCAN", "starting_structure": "a guess, made by putting other elements into another crystal's structure, and relaxing or resizing it with learned potentials"}, "ground_state": {"method": "r²SCAN", "program": "dft", "energy_above_hull_meV_per_atom": 7, "magnetic_order": "antiferromagnetic", "kind_of_order_is_decided_in_this_method": false}, "notes_on_the_results": {"notes": ["Perturbation theory here doesn't take r²SCAN with spin, so the electronic permittivity is HSE06's, on the same structure. The field's k-mesh was a little too coarse. So HSE06's response is corrected by half of the change that PBEsol shows from that mesh to a converged one, since HSE06's electronic permittivity changed by about that share in our tests. Uncorrected, the mean electronic permittivity is 4.26.", "Of the 18.3 that the ions add to the mean permittivity, 3.52 comes from the vibration at 63 cm⁻¹ (kinetic energy 87% Gd), 3.41 from that at 231 cm⁻¹ (90% O) and 1.47 from that at 248 cm⁻¹ (56% O and 40% Gd). The polar vibrations' mean frequency, weighted by what each adds and taken over inverse squares, is 110 cm⁻¹.", "The lowest optical vibration's kinetic energy is 94% Gd, and the highest one's 99% O.", "The structure's symmetry forbids piezoelectricity.", "For comparison, the crystal was relaxed again and calculated wholly in PBEsol. Its volume there is 1.5% smaller. That gives a mean electronic permittivity of 5.51 and a static one of 24.4, with the lowest vibration at 58 cm⁻¹. That relaxation, and any run in PBEsol with phonons or Berry phases, count in this record's times, but not in its values.", "The remaining notes are on the crystal's structure and ground state.", "The crystal lies 7 meV per atom above another structure of this formula, one built by analogy with a form of Gd₃TaO₇, in space group P-1.", "The magnetic order is undecided, since the lowest states are too close to rank with confidence."]}, "run_times": {"this_property": ["r²SCAN finite-difference Γ-point phonons with their ground state (22 atoms, 48 k-points, spin-polarised): 37 min on 16 vCPUs (AMD EPYC).", "r²SCAN single point with Berry-phase polarisation, 37 runs (22 atoms, 100 k-points, spin-polarised): 2.5 to 4.6 min each on 16 vCPUs (AMD EPYC), summing to 2.2 h.", "HSE06 single point (22 atoms, 16 k-points, spin-polarised): 1.8 min on 16 vCPUs (AMD EPYC).", "HSE06 DFPT permittivity and Born charges with their ground state (22 atoms, 16 k-points, spin-polarised): 27 min on 32 vCPUs (AMD EPYC).", "PBEsol single point (22 atoms, 36 k-points, spin-polarised): 34 s on 4 vCPUs (AMD EPYC).", "PBEsol single point, 2 runs (22 atoms, 128 k-points, spin-polarised): 29 to 32 s each on 16 vCPUs (AMD EPYC).", "PBEsol single point with band energies, 4 runs (22 atoms, 128 k-points, spin-polarised): from 32 s (bands at 10 k-points) to 85 s (bands at 74 k-points) on 16 vCPUs (AMD EPYC), summing to 3.3 min.", "PBEsol DFPT permittivity and Born charges with their ground state, 2 runs (22 atoms, spin-polarised): 2.3 min (16 k-points) and 5.3 min (48 k-points, 4×4×4 k-mesh for the field's response in a reduced basis) on 16 vCPUs (AMD EPYC).", "PBEsol relaxation (22 atoms, 36 k-points, spin-polarised, 6 steps): 26 s on 16 vCPUs (AMD EPYC).", "PBEsol DFPT Γ-point phonons, permittivity and Born charges with their ground state (22 atoms, 72 k-points, 288-point k-mesh for the field's response in a reduced basis, spin-polarised): 50 min on 16 vCPUs (AMD EPYC).", "Together these used 77 vCPU-hours."]}}